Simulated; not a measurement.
{"formula": "Na3La2SmS6", "space_group": "C2/m", "property": "orbital make-up of the electronic states", "method": {"name": "r²SCAN+rVV10, with Löwdin's projections of the states", "program": "our DFT code", "known_error": "In our tests on 61 crystals, our DFT code and VASP agreed within 0.05 eV on a centre and 1 point on a share nine times in ten, but another choice of orbitals often changes a share by 10 to 60% of itself, and typically moves a centre by 0.1 eV, or by 0.3 for an early metal's d and 0.7 for a metal's p."}, "notes": ["Our DFT code projects the states on free atoms' orbitals, made orthogonal by Löwdin's method, and our own script averages over energy, so counts and shares are approximate.", "A shell's centre is the mean energy of the middle 80% of its filled states, over all its element's atoms, and its marks are the means around their 10% and 90% points. Its count includes its share of the bonds, so a formally empty shell has one too.", "The shares of the highest filled and the lowest empty state are means over any states that are degenerate with them. Those within 0.3 eV can differ, since a flatter band nearby can outweigh that state.", "The rest of the states lies in shells that aren't named, such as most elements' outer s, or in no orbital, as between the atoms. Most metals' empty p shells aren't projected on, so their neighbours' counts and shares take in part of that weight.", "The d shells of La and Sm are wide enough to take in part of the neighbours' states, so their weight in the filled states can be too high.", "The f shell of La is empty in the free atom, so its count is mixed in from other states, and its weight in the filled states depends much on the projection.", "r²SCAN puts the empty f levels of La too low, so their share of the lowest empty states can be too high.", "The remaining notes are on the crystal's structure and ground state.", "Sm is calculated as trivalent, with its 4f electrons held in the core, so their moment and levels are left out. Its PAW file is pslibrary's, regenerated with an added f projector that was set by agreement with VASP.", "Sm's empty 4f level may really lie below the conduction band, and narrow the gap.", "The gap in r²SCAN+rVV10 is usually too narrow, unless a real 4f level lies inside it."], "values": {"filled_shells": {"La 5d": {"electrons_per_atom": 1.8, "centre_eV": null, "lower_mark_eV": null, "upper_mark_eV": -0.8}, "La 4f": {"electrons_per_atom": 0.2, "centre_eV": -0.74, "lower_mark_eV": -3.9, "upper_mark_eV": -0.2}, "Sm 5d": {"electrons_per_atom": 1.8, "centre_eV": null, "lower_mark_eV": null, "upper_mark_eV": -0.9}, "S 3p": {"electrons_per_atom": 4.9, "centre_eV": -1.2, "lower_mark_eV": -2.2, "upper_mark_eV": -0.3}}, "shares_within_0.3_eV_of_the_valence_band_top_percent": {"S 3p": 92, "La 4f": 4, "La 5d": 1, "the rest": 2}, "shares_within_0.3_eV_of_the_conduction_band_bottom_percent": {"La 5d": 52, "Sm 5d": 26, "S 3p": 10, "La 4f": 3, "the rest": 10}, "shares_of_the_highest_filled_state_percent": {"S 3p": 93, "La 4f": 5, "the rest": 2}, "shares_of_the_lowest_empty_state_percent": {"La 5d": 54, "Sm 5d": 27, "S 3p": 9, "the rest": 10}}, "structure": {"cell": {"a": 7.194, "b": 12.465, "c": 6.987, "beta": 110.08}, "sites": [["Na", "2a", 0, 0, 0], ["Na", "4g", 0, 0.3342, 0], ["La", "4h", 0, 0.1668, 0.5], ["Sm", "2d", 0, 0.5, 0.5], ["S", "4i", 0.2529, 0, 0.7365], ["S", "8j", 0.2423, 0.3371, 0.7382]], "relaxed_in": "r²SCAN+rVV10", "starting_structure": "a calculated one from the Alexandria database"}, "ground_state": {"method": "r²SCAN+rVV10", "program": "our DFT code", "energy_above_hull_meV_per_atom": 2, "magnetic_order_without_4f_moments": "none"}, "notes_on_the_results": {"notes": ["Part of La 5d lies far down, among the s bands, which pull its lower mark down to −10.9 eV, and can pull its centre too, which comes out at −2.63 eV, so neither is given as a value.", "Part of Sm 5d lies far down, among the s bands, which pull its lower mark down to −10.8 eV, and can pull its centre too, which comes out at −2.53 eV, so neither is given as a value.", "Energies are from the valence-band top, and states are counted down to −12 eV, or −17 for La 5d, Sm 5d and S 3p. A shell may have gaps between its marks, so its centre is a mean and needn't be a level. Weight in a distant band can pull a mark far out, and the centre too."]}, "run_times": {"this_property": ["Our DFT code, r²SCAN+rVV10 single point with density of states (12 atoms, 100 k-points, 900-point k-mesh for the density of states): 29 s on 16 vCPUs (Intel Xeon)."]}}